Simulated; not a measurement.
{"formula": "MoTe2", "space_group": "R3m", "property": "point defect", "of": {"defect": "Sb on Te's site", "site": ["Te", "3a", 0, 0, 0.4174]}, "method": {"name": "HSE06 supercell at one k-point, with the atoms held where r²SCAN+rVV10 left them after a search in PBEsol, and corrected for its size", "program": "VASP 6.6.1, with our DFT code for the band gap and the permittivities, and pydefect 0.10.1 for the correction", "known_error": "Only two deep acceptors' levels were checked, which were 0.06 and 0.13 eV deeper than measured."}, "notes": ["Charges from +1 to −1 were calculated, in a supercell of 48 atoms whose images lie 10.8 Å apart. There, at one mean-value k-point, away from Γ, VASP relaxed seven defect structures with PBEsol, and then, with r²SCAN+rVV10, the best at each charge that the defect held. A relaxation stops, often at its first step in the second functional, once it is predicted to gain under 4 meV more in the first or 8 meV in the second, and that gain is counted. One that runs out of steps may have up to 50 meV left. The size correction (after Kumagai and Oba) uses a static permittivity of 9 to 20 by axis. Of two sites it is on the one that is lowest at a charge of −1, by 0.01 eV in PBEsol. Its other charges were started only there, and on another site its levels may differ.", "Only the nearest neighbours are listed, so longer bonds may be left out.", "The remaining notes are on the crystal's structure and ground state.", "Without spin–orbit coupling, a narrow gap in r²SCAN+rVV10 of a compound of Sb, Te, Hg or Tl can be too wide as well as too narrow."], "caution": "Some of these results are doubtful; see the notes after them.", "structure": {"cell": {"a": 3.546, "c": 21.336}, "sites": [["Mo", "3a", 0, 0, 0], ["Te", "3a", 0, 0, 0.2494], ["Te", "3a", 0, 0, 0.4174]], "relaxed_in": "r²SCAN+rVV10", "starting_structure": "a calculated one from the Alexandria database"}, "values": {"host_band_gap_eV": 1.25, "stable_charges": [0, -1], "transition_levels": [{"charges": "0/-1", "above_valence_band_eV": null, "below_conduction_band_eV": null}]}, "ground_state": {"method": "r²SCAN+rVV10", "program": "our DFT code", "energy_above_hull_meV_per_atom": 0, "magnetic_order": "none"}, "notes_on_the_results": {"notes": ["VASP then ran HSE06 on three of the defect's structures and on the perfect cell, with the atoms held. Those are the states that were stable in r²SCAN or might become so, and the hybrid hasn't tested any other charge. The valence-band top is the perfect cell's highest level, moved by r²SCAN's step from its k-point to the true top, and the gap of 1.2 eV is HSE06's by our DFT code. These values leave out spin–orbit coupling, which narrows the ground state's gap by 0.02 eV.", "A carrier is widely spread in the hybrid. In so small a cell its exchange with itself and the size correction then make its level too deep, so that isn't settled. In our tests such acceptors came out 0.15 to 0.35 eV deeper than measured.", "As the Fermi level rises through the gap, the defect's charge goes from 0 to −1. (0/−1) isn't settled, and came out 0.14 eV above the valence-band top and 1.11 eV below the conduction-band bottom. No positive state was found to be stable in the gap (though the crossing (+1/0) lies only 0.10 eV inside the valence band).", "Counting from the valence-band top, the study from r²SCAN+rVV10's energies, in the same gap, has (0/−1) shallow, about 0.078 eV from the valence-band top by a hydrogen-like model.", "At a charge of −1, it has 3 Mo at 2.77 Å, where Te had 3 Mo at 2.72 Å. At a charge of 0, with one unpaired electron and 51% of the atoms' spin on four Mo and one Sb, it has 3 Mo at 2.75 Å, where Te had 3 Mo at 2.72 Å.", "At a charge of 0 a carrier has a wide orbital, which in so small a cell gains up to 0.11 eV too much by exchange with itself, so it may be bound that much less."]}, "run_times": {"this_property": ["Our DFT code, r²SCAN single point, 2 runs (3 atoms): 6 s (196 k-points) and 7 s (578 k-points) on 4 vCPUs (AMD EPYC).", "Our DFT code, r²SCAN single point with band energies, 3 runs (3 atoms): from 7 s (196 k-points, bands at 95 k-points) to 7 s (256 k-points, bands at 4 k-points) on 4 vCPUs (AMD EPYC), summing to 21 s.", "Our DFT code, HSE06 single point with band energies (3 atoms, 256 k-points, bands at 4 k-points): 49 s on 16 vCPUs (AMD EPYC).", "Our DFT code, r²SCAN DFPT Γ-point phonons, permittivity and Born charges with their ground state (3 atoms, 338 k-points, further k-points of its own for the field's response): 42 s on 4 vCPUs (AMD EPYC).", "pydefect, finite-size charge corrections, 9 runs: 2 to 4 s each on 4 vCPUs, summing to 27 s.", "Its runs, timed or not, include those on the perfect crystal, and the semilocal search for the defect's structures."]}}